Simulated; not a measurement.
{"formula": "La3BO3N2", "space_group": "Pnma", "property": "lattice thermal conductivity", "of": {"temperature_K": 300}, "method": {"name": "the phonons' Boltzmann equation with three-phonon, four-phonon and isotope scattering, and wave-like tunnelling between branches, on forces from r²SCAN", "program": "The DFT code, phono3py 4.13 and FourPhonon 1.3, with our own scripts for the force constants", "known_error": "In our test of r²SCAN near 300 K on 44 crystals that are bonded in three dimensions, it lay typically 13% above single crystals' measured values and 50% above polycrystals', and one in ten was off by a factor of 2."}, "notes": ["The crystal is taken as perfectly ordered, and any mixing of its elements on one kind of site, as in a solid solution, would usually lower the conductivity, and greatly if their masses differ widely.", "The conductivity is a mean over directions, for the perfect lattice as it is at 0 K, whether or not that survives to this temperature.", "The force constants were fitted to the forces in 40 randomly displaced supercells, with Born charges found by perturbation theory with r²SCAN.", "The strongest bonds set the cubic forces' share, which says little of a loosely held atom.", "The carriers' medians are weighted by the heat that each mode carries, and that of the free path needn't be the product of the other two. These medians follow whichever modes still carry the heat, so more scattering can raise them.", "Branches are counted from the lowest at each wavevector.", "The phonons' mesh has 99 wavevectors, and a listed mode's share of the heat is that of all its equivalent wavevectors together. The modes nearest Γ also stand for the longer waves that the mesh misses, so their shares, and those of the lowest frequencies, depend on the mesh.", "Tunnelling between branches is in the conductivity, and is left out of the shares of the heat and of the medians.", "An element's sites are numbered in the order in which the structure lists them.", "Wavevectors q are in the reciprocal axes of the conventional cell.", "The remaining notes are on the crystal's structure and ground state.", "The gap in r²SCAN is typically 20 to 30% too narrow, by our tests."], "values": {"conductivity_W_per_m_K": 2.9, "conductivity_by_axis_W_per_m_K": {"a": 2.5, "b": 3.8, "c": 2.4}, "isotopically_pure_conductivity_W_per_m_K": 2.9, "conductivity_in_100_nm_grains_W_per_m_K": 2.4, "conductivity_by_axis_within_one_100_nm_grain_W_per_m_K": {"a": 1.9, "b": 3.3, "c": 1.9}, "frequency_below_which_heat_is_carried_in_100_nm_grains_cm-1": {"50%": 71, "90%": 269}, "percent_of_heat_by_the_lowest_three_branches_in_100_nm_grains": 39, "lattice_thermal_diffusivity_mm2_per_s": 1.3, "isochoric_heat_capacity_MJ_per_m3_K": 2.2, "heat_carriers": {"median_free_path_nm": 15, "median_speed_km_per_s": 2.5, "median_lifetime_ps": 5.5, "percent_of_heat_capacity_that_carries_half_the_heat": 1.1}, "frequency_below_which_heat_is_carried_cm-1": {"50%": 59, "90%": 187}, "percent_of_heat_by_frequency_cm-1": {"0 to 50": 40, "50 to 100": 31, "100 to 150": 16, "150 to 200": 3, "200 to 250": 1, "250 to 300": 1, "300 to 350": 2, "350 to 400": 1, "over 400": 5}, "percent_of_heat_by_branch": {"1": 14, "2": 24, "3": 8, "4": 12, "5": 4, "6": 1, "7 to 108": 37}, "modes_that_carry_the_most_heat": [{"branch": 4, "at": "q = (1/3, 0, 0)", "equivalent_wavevectors": 2, "frequency_cm-1": 48, "speed_km_per_s": 5.3, "lifetime_ps": 15, "percent_of_heat": 5.4}, {"branch": 2, "at": "q = (0, 1/11, 1/3)", "equivalent_wavevectors": 4, "frequency_cm-1": 42, "speed_km_per_s": 3.0, "lifetime_ps": 19, "percent_of_heat": 4.0}, {"branch": 3, "at": "q = (0, 1/11, 0)", "equivalent_wavevectors": 2, "frequency_cm-1": 47, "speed_km_per_s": 5.4, "lifetime_ps": 13, "percent_of_heat": 4.0}, {"branch": 2, "at": "q = (1/3, 0, 0)", "equivalent_wavevectors": 2, "frequency_cm-1": 30, "speed_km_per_s": 3.3, "lifetime_ps": 28, "percent_of_heat": 3.8}, {"branch": 4, "at": "q = (0, 0, 1/3)", "equivalent_wavevectors": 2, "frequency_cm-1": 57, "speed_km_per_s": 5.2, "lifetime_ps": 8.8, "percent_of_heat": 3.5}, {"branch": 2, "at": "q = (0, 0, 1/3)", "equivalent_wavevectors": 2, "frequency_cm-1": 33, "speed_km_per_s": 3.2, "lifetime_ps": 22, "percent_of_heat": 3.3}, {"branch": 2, "at": "q = (1/3, 1/11, 1/3)", "equivalent_wavevectors": 8, "frequency_cm-1": 49, "speed_km_per_s": 3.0, "lifetime_ps": 8.9, "percent_of_heat": 3.2}, {"branch": 1, "at": "q = (1/3, 1/11, 0)", "equivalent_wavevectors": 4, "frequency_cm-1": 36, "speed_km_per_s": 2.9, "lifetime_ps": 18, "percent_of_heat": 3.1}], "heat_capacity_weighted_anharmonic_linewidth_percent_of_frequency": 2.6, "cubic_forces_at_classical_thermal_displacements_percent_of_harmonic": 13, "four_phonon_percent_of_heat_carrying_phonons_scattering": 9, "tunnelling_percent_of_conductivity": 16}, "structure": {"cell": {"a": 12.721, "b": 3.706, "c": 11.029}, "sites": [["La", "4c", 0.1146, 0.25, 0.1101], ["La", "4c", 0.1275, 0.25, 0.7253], ["La", "4c", 0.3844, 0.25, 0.9172], ["B", "4c", 0.2902, 0.25, 0.4181], ["O", "4c", 0.4032, 0.25, 0.4211], ["O", "4c", 0.4464, 0.25, 0.7102], ["O", "4c", 0.4668, 0.25, 0.1102], ["N", "4c", 0.2329, 0.25, 0.5319], ["N", "4c", 0.2384, 0.25, 0.3002]], "relaxed_in": "r²SCAN", "starting_structure": "a calculated one from the Materials Project"}, "ground_state": {"method": "r²SCAN", "program": "dft", "energy_above_hull_meV_per_atom": 7, "magnetic_order": "none"}, "notes_on_the_results": {"notes": ["The conductivity would be 9% higher without four-phonon scattering, and 1% lower in the relaxation-time approximation.", "Our own correction for the longest sound waves, which phono3py's mesh samples poorly, gives 15% of the conductivity.", "The grains' walls are taken to scatter every phonon. The conductivity in grains includes 0.45 W/(m K) of tunnelling, which was calculated again with the walls' scattering added to the modes' widths. The values by axis within one grain include tunnelling.", "Tunnelling isn't calculated again for the mean values without four-phonon scattering and with one isotope of each element, but is held at 0.45 W/(m K).", "By the fitted force constants, the lowest optical mode at Γ is 54 cm⁻¹, moving the atoms mostly along b, with 93% of its kinetic energy on La (56% on La2 and 30% on La3); and the lowest mode of the waves that double the cell, at q = (1/2, 0, 0), is 32 cm⁻¹, moving the atoms mostly along b, with 85% of its kinetic energy on La (32% on La2 and 28% on La3). Under 40 cm⁻¹ the fit can be off by tens of cm⁻¹, and can hide a weak instability. A mode can be low because its atoms are heavy, so these shares needn't show which atom is held most loosely.", "A separate calculation of its harmonic spectrum, by frozen waves, found no imaginary mode at its own wavevectors."]}, "run_times": {"this_property": ["Drawing of randomly displaced supercells: 2 s on 4 vCPUs (AMD EPYC).", "r²SCAN single point, 44 runs: from 25 s (108 atoms, 5 k-points) to 3.3 min (180 atoms, 12 k-points) on 16 vCPUs (AMD EPYC), summing to 48 min.", "r²SCAN DFPT permittivity and Born charges with their ground state (36 atoms, 60 k-points, further k-points of its own for the field's response): 4.1 min on 16 vCPUs (AMD EPYC).", "phono3py and FourPhonon, phonon Boltzmann transport with three-phonon scattering and randomly sampled four-phonon processes, after a fit of force constants to given forces (36 atoms, 99 three-phonon q-points): 4.8 min on 16 vCPUs (Intel Xeon).", "Together these used 15 vCPU-hours."]}}